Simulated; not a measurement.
{"formula": "CoFeS4", "space_group": "P2/m", "property": "electric field gradients and quadrupole couplings", "method": {"name": "r²SCAN", "program": "dft", "known_error": "In our tests on 74 crystals, none a known magnet or with a U, 83 quadrupole couplings lay typically 10% from the measured ones, but small ones can be far off, and in four salts with nearly degenerate d orbitals Fe's Mössbauer splittings were mostly 1.6 to 3 times too large."}, "notes": ["The gradients are for atoms at rest. Vzz is the tensor's principal value of largest size. A coupling is the size of eQVzz/h, for the isotope's tabulated quadrupole moment Q (Stone, IAEA, INDC(NDS)-0833, 2021). A site's number counts its element's sites in the structure's order.", "The gradients are those of the magnetic state, whose order, uneven filling of the orbitals or slight distortion can give a site a gradient or an asymmetry that the structure's symmetry forbids. Where it makes a site's atoms differ, the largest is given. An NQR line leaves out the hyperfine field of that order, which would split it.", "The remaining notes are on the crystal's structure and ground state.", "Without a U, r²SCAN can turn an insulating sulfide or selenide with moments into a metal, as r²SCAN did GaV₄S₈ in our tests, though most such metals had no gap in HSE06 either.", "r²SCAN can give a metal moments that are too large, or that the real one lacks, and can choose the wrong order."], "caution": "Some of these results are doubtful; see the notes after them.", "values": {"sites": {"Co": {"Vzz_1e21_V_per_m2": 3.63, "asymmetry": 0.8, "Vzz_axis": "towards a neighbouring S", "isotope": "59Co", "quadrupole_coupling_size_MHz": 36.9, "highest_NQR_line_MHz": 7.37}, "Fe": {"Vzz_1e21_V_per_m2": -1.55, "asymmetry": 0.86}, "S1": {"Vzz_1e21_V_per_m2": 16.9, "asymmetry": 0.17, "isotope": "33S", "quadrupole_coupling_size_MHz": 28.3, "highest_NQR_line_MHz": 14.2}, "S2": {"Vzz_1e21_V_per_m2": 17.4, "asymmetry": 0.14, "isotope": "33S", "quadrupole_coupling_size_MHz": 29.2, "highest_NQR_line_MHz": 14.7}}}, "structure": {"cell": {"a": 4.489, "b": 3.427, "c": 5.435, "beta": 90.82}, "sites": [["Co", "1a", 0, 0, 0], ["Fe", "1h", 0.5, 0.5, 0.5], ["S", "2m", 0.1984, 0, 0.384], ["S", "2n", 0.3114, 0.5, 0.8797]], "relaxed_in": "r²SCAN", "starting_structure": "a calculated one from the Open Quantum Materials Database"}, "ground_state": {"method": "r²SCAN", "program": "dft", "energy_above_hull_meV_per_atom": 18, "magnetic_order": "ferromagnetic"}, "notes_on_the_results": {"notes": ["By Löwdin's projections, Co's d orbitals hold 7.83 electrons, and dxy + dx²−y² − (dxz + dyz)/2 − dz² is +0.12, with z along the axis of Vzz. These counts move charge from anions to cations, so they compare only between sites with like neighbours, and to about 0.03 electron. A positive imbalance makes Vzz more positive, but uneven p orbitals, which aren't counted, often outweigh it.", "At Fe, S1 and S2, a coarser mesh of k-points may change the gradient by up to a quarter, or by 0.04 × 10²¹ V/m² where it is small.", "Where the asymmetry is near 1, Vzz's sign and axis say little."]}, "run_times": {"this_property": ["r²SCAN single point with electric field gradients, 2 runs (6 atoms, spin-polarised): 64 s (2,080 k-points) and 2.9 min (4,576 k-points) on 16 vCPUs (Intel Xeon).", "r²SCAN single point (6 atoms, 1,056 k-points, spin-polarised): 50 s on 16 vCPUs (Intel Xeon).", "Together these used 77 vCPU-minutes."]}}